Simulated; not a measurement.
{"formula": "Ba3CaPb2O6", "space_group": "P-3m1", "property": "relaxed structure and formation energy", "method": {"name": "r²SCAN", "program": "dft", "known_error": "On oxides and halides in our tests, it missed measured formation enthalpies by 0.07 eV per atom and volumes by 1% on average. Its competing phases and elements may have used any of our builds. Put on one zero, their energies agreed within 0.13 meV per atom in nine of ten, but about one magnetic run in fifty ended in another state."}, "notes": ["A learned potential took the relaxation's first steps, and DFT finished it. No distortion of lower symmetry was looked for, except any that an order of spins or orbitals brings, so the crystal may be unstable against one.", "The values with spin–orbit coupling rest on a further run, with no atom moved. All the others leave it out. In our tests on four compounds of Pb, formation energies lay 0.12 eV per atom below measured enthalpies on average without the coupling, and 0.03 below with it.", "The hull is built from a list of measured and predicted phases of these elements, in the same method. Most of those were relaxed by a learned potential and then loosely by DFT, which in a few left the potential's cell as it was.", "Without spin–orbit coupling, which lowers free atoms of Tl, Pb, Bi and Po, the cohesive energy is too high.", "A label such as Ba1 counts that element's sites, in the structure's order.", "The formation energy is relative to bcc Ba, fcc Ca, fcc Pb and O₂ molecules.", "Our list of phases has no other structure of this formula, so none was compared.", "The gap in r²SCAN is typically 20 to 30% too narrow, by our tests."], "values": {"formation_energy_eV_per_atom": -2.375, "energy_above_hull_meV_per_atom": 18, "cohesive_energy_eV_per_atom": 4.95, "band_gap_eV": 2.71, "gap_is_direct": false, "least_direct_gap_eV": 2.98, "density_g_per_cm3": 6.81, "volume_Å3_per_atom": 19.57, "magnetic_order": "none", "formation_energy_with_spin_orbit_eV_per_atom": -2.351, "band_gap_with_spin_orbit_eV": 2.7, "least_direct_gap_with_spin_orbit_eV": 2.85, "dimensions_of_bonding": 3, "is_polar": false, "nearest_neighbours_Å": {"Pb–O": 2.14, "Ca–O": 2.3, "Ba–O": 2.76}, "neighbours": {"Ba1": "6 O at 2.81 Å", "Ba2": "9 O (3 at 2.76 and 6 at 3.17 Å)", "Ca": "6 O at 2.30 Å [CaO₆ octahedron]", "Pb": "3 O at 2.14 Å [PbO₃ trigonal pyramid]", "O": "1 Pb at 2.14 Å, 1 Ca at 2.30 Å and 4 Ba (1 at 2.76, 1 at 2.81 and 2 at 3.17 Å)"}, "shortest_distances_of_other_pairs_Å": {"Ba–Pb": 3.38, "Ba–Ca": 3.51, "Ba–Ba": 3.89}, "lowest_mixture_of_other_formulas": [{"formula": "BaPbO2", "space_group": "P2_1/c", "share_of_atoms": 0.667, "formation_energy_eV_per_atom": -2.096, "structure_is_from": "our own calculations"}, {"formula": "BaO", "space_group": "Fm-3m", "share_of_atoms": 0.167, "formation_energy_eV_per_atom": -2.759, "structure_is_from": "the Materials Project"}, {"formula": "CaO", "space_group": "Fm-3m", "share_of_atoms": 0.167, "formation_energy_eV_per_atom": -3.219, "structure_is_from": "the Materials Project"}], "energy_above_that_mixture_meV_per_atom": 18}, "structure": {"cell": {"a": 6.219, "c": 7.011}, "sites": [["Ba", "1a", 0, 0, 0], ["Ba", "2d", "1/3", "2/3", 0.3925], ["Ca", "1b", 0, 0, 0.5], ["Pb", "2d", "1/3", "2/3", 0.874], ["O", "6i", 0.1709, 0.8291, 0.6978]], "relaxed_in": "r²SCAN", "before_relaxation": {"source": "a calculated one from the Alexandria database", "space_group": "P-3m1", "cell": {"a": 6.322, "c": 7.065}, "sites": [["Ba", "1a", 0, 0, 0], ["Ba", "2d", "1/3", "2/3", 0.3922], ["Ca", "1b", 0, 0, 0.5], ["Pb", "2d", "1/3", "2/3", 0.873], ["O", "6i", 0.1705, 0.8295, 0.6978]]}}, "notes_on_the_results": {"notes": ["Through its 6 O, Ba1 shares faces with 2 Ca, edges with 6 Ba, and corners with 6 Ba (Ba–O–Ba 178°) and 6 Pb. Through its 9 O, Ba2 shares faces with 3 Ba, 3 Ca and 1 Pb, edges with 3 Ba and 3 Pb, and corners with 9 Ba. Through its 6 O, Ca shares faces with 8 Ba, and corners with 6 Pb. Through its 3 O, Pb shares a face with 1 Ba, edges with 3 Ba, and corners with 3 Ba and 3 Ca.", "The relaxed crystal is itself among the listed phases, one from Alexandria.", "No moments survive from a start with parallel spins.", "The band gap is indirect, from Γ to K. The least direct gap lies at A."]}, "run_times": {"relaxation_and_ground_state": ["The learned potential PET-MAD, first guess at the structure, which DFT may not use (12 atoms): 13 s on 4 vCPUs (AMD EPYC).", "r²SCAN single point, 3 runs (12 atoms): from 3 s (36 k-points) to 17 s (4×4×4 k-mesh, spin-polarised) on 4 vCPUs, summing to 32 s.", "r²SCAN relaxation (12 atoms, 4×4×4 k-mesh, 5 steps): 14 s on 4 vCPUs (Intel Xeon).", "r²SCAN single point with band energies, 3 runs (12 atoms, 4×4×4 k-mesh): from 6 s (bands at 12 k-points) to 14 s (bands at 39 k-points) on 4 vCPUs, summing to 30 s.", "r²SCAN+SOC single point with band energies (12 atoms, 36 k-points, bands at 10 k-points): 7 s on 16 vCPUs (AMD EPYC).", "Together these used 7.8 vCPU-minutes."]}}